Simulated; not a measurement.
{"material": "amorphous Si₅₆H₄₄ at 2.072 g/cm³", "family": "covalent amorphous films", "design": {"base": "Si", "second": "H", "second_percent": 44, "third": null, "third_percent": 0, "fourth": null, "fourth_percent": 0, "packing": 100}, "nominal_atomic_percent": {"H": 44.0, "Si": 56.0}, "method": "Learned potentials (NEPs) cooled 6 melts of about 146 atoms (starting temperature 1800 to 2000 K) at 4 to 270 K/ps, at the design's density. Of several coolings of each, the amorphous one of lowest energy was annealed by the learned potential PET-MAD. The amorphous ones were 6 from NEP89. r²SCAN+rVV10 then relaxed each glass's atoms at 0 K. Springs hindered gas molecules from forming while it was hot, and where there is Si they also hinder any O from bonding to C or H. The density is an input. So fast a quench leaves far more dangling bonds than a real film has, and the composition may really crystallise or unmix. VASP then calculated the cells in r²SCAN+rVV10 at one k-point, without spin. A cell counts as relaxed if no force is over 0.15 eV/Å. A learned potential proposes how the ions follow a strain or a field, and directions in which it slides are pinned. That can leave one cell's modulus a fifth too high. The moduli are Voigt's averages, an upper bound. Neighbours are counted within 0.4 Å of the sum of their covalent radii but not across four-membered rings, and their means are over the atoms other than hydrogen. The mean bond length averages each kind of bond's median, and leaves out bonds to hydrogen. The formation energy is from the elements' crystals and molecules, whose runs had their own cutoff and k-meshes, with no correction. The electrons' responses are plain r²SCAN's. The spectrum is of independent electrons on a finer mesh, with the empty bands raised by HSE06's shift. The index is at 633 nm, from ε∞ in a finite field, with that spectrum's dispersion. A defect's absorption can pull a cell's index below √ε∞.", "check_against_measurements": {"summary": "Against measurements on deposited films, at their measured densities, this method's mean error, and its root-mean-square error in a change, were: Young's modulus 15% high and 31% (9 cases, and 4 with no value); index 31% high and 76% (10 cases, and 7 with no value); dielectric constant κ 4% low and 23% (13 cases, and 1 with no value). Over amorphous materials of all sorts, they were 1% high and 2% for 50 bond lengths, and 1% high and 13% for 53 coordination numbers. The index did no better than predicting no change. No formation energy or thermal conductivity was compared.", "properties": {"Young's modulus": {"bar": "missed, with an error in a change of 31%, against a bar of 22% and 143% for predicting no change", "least_change_taken_as_resolved": "37%"}, "dielectric constant κ": {"bar": "missed, with an error in a change of 23%, against a bar of 15% and 40% for predicting no change", "least_change_taken_as_resolved": "27%"}, "mean bond length": {"bar": "missed, with an error in a change of 2.7% among films, against a bar of 2% and 22% for predicting no change", "least_change_taken_as_resolved": "4%"}, "mean coordination number": {"bar": "missed, with an error in a change of 13% (15% among films), against a bar of 10% and 69% for predicting no change", "least_change_taken_as_resolved": "17%"}}, "failed": {"refractive index": "an error in a change of 76%, against a bar of 3.5% and 18% for predicting no change"}}, "density_g_per_cm3": {"mean": 2.072, "standard_error": 0.0, "cells": 6}, "youngs_modulus_gpa": {"mean": 78.214, "standard_error": 0.719, "cells": 6}, "refractive_index": {"mean": 3.311, "standard_error": 0.029, "cells": 4}, "static_dielectric_constant": {"mean": 11.725, "standard_error": 0.268, "cells": 4}, "mean_coordination": {"mean": 4.004, "standard_error": 0.007, "cells": 6}, "mean_bond_length_angstrom": {"mean": 2.316, "standard_error": 0.003, "cells": 6}, "formation_energy_ev_per_atom": {"mean": 0.202, "standard_error": 0.002, "cells": 6}, "pressure_gpa": {"mean": 5.637, "standard_error": 0.223, "cells": 6}, "reuss_lower_bound_on_youngs_modulus_gpa": 75.807, "neighbours": {"H": {"Si": {"number": 1.016, "median_distance_angstrom": 1.485}}, "Si": {"H": {"number": 0.798, "median_distance_angstrom": 1.485}, "Si": {"number": 3.207, "median_distance_angstrom": 2.316}}}, "notes_on_the_results": {"remarks": ["HSE06's highest filled and lowest empty levels at Γ, which may be a defect's, lie 0.63, 1.02, 0.93, 1.08 eV apart in the cells. It puts the six levels on each side of the gap 0.43 eV further apart, on average, than r²SCAN does.", "The cells' own indices are 3.233, 3.367, 3.344, 3.303.", "These cells' mean spectrum absorbs at the index's wavelength (α is about 50,000 cm⁻¹), so that figure is the real part."]}, "run_times": ["melt and quenches on learned NEPs in LAMMPS, and an anneal on PET-MAD-S 1.6, 6 runs (145 to 146 atoms): 4,647 to 8,149 s each on 4 vCPUs (AMD EPYC, Intel Xeon).", "r²SCAN+rVV10 relaxation in VASP, 6 runs (145 to 146 atoms): 324 to 763 s each on 16 vCPUs (AMD EPYC).", "r²SCAN response to a field in VASP, 4 runs (145 to 146 atoms): 741 to 1,362 s each on 16 vCPUs (AMD EPYC, Intel Xeon).", "r²SCAN+rVV10 force constants in VASP, 4 runs (145 to 146 atoms): 307 to 557 s each on 16 vCPUs (AMD EPYC, Intel Xeon).", "r²SCAN+rVV10 elastic constants in VASP, 6 runs (145 to 146 atoms): 432 to 845 s each on 16 vCPUs (AMD EPYC, Intel Xeon).", "HSE06 levels in VASP, 4 runs (145 to 146 atoms): 42 to 91 s each on 16 vCPUs (AMD EPYC, Intel Xeon).", "r²SCAN optical spectrum in VASP, 4 runs (145 to 146 atoms): 216 to 290 s each on 16 vCPUs (AMD EPYC, Intel Xeon)."]}